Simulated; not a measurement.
{"formula": "Pd21Sn2P6", "space_group": "Fm-3m", "property": "relaxed structure and formation energy", "method": {"name": "r²SCAN", "program": "dft", "known_error": "On compounds other than oxides and halides in our tests, it missed measured formation enthalpies by 0.06 eV per atom and volumes by 1.6% on average. Its competing phases and elements may have used any of our builds. Put on one zero, their energies agreed within 0.13 meV per atom in nine of ten, but about one magnetic run in fifty ended in another state."}, "notes": ["A learned potential took the relaxation's first steps, and DFT finished it. No distortion of lower symmetry was looked for, except any that an order of spins or orbitals brings, so the crystal may be unstable against one.", "The values with spin–orbit coupling rest on a further run, with no atom moved. All the others leave it out.", "The hull is built from a list of measured and predicted phases of these elements, in the same method. Most of those were relaxed by a learned potential and then loosely by DFT, which in a few left the potential's cell as it was.", "In our tests the cohesive energies of 22 transition metals missed by 0.4 eV per atom on average, and a compound carries its elements' errors in proportion.", "The states at the Fermi level are averaged over about 0.1 eV.", "A label such as Pd1 counts that element's sites, in the structure's order.", "Our list of phases has no other structure of this formula, so none was compared.", "r²SCAN puts grey tin, the reference for Sn, about 0.1 eV per atom too far below white tin, the metal (against the real difference in Mehl et al., arXiv:2010.07168). So a metal's formation energy can be about 0.1 eV too high for each Sn atom, as our fit to measured intermetallics also finds, with a wide scatter. That changes its energy above the hull only where elemental Sn is a competing phase."], "structure": {"cell": {"a": 12.057}, "sites": [["Pd", "4a", 0, 0, 0], ["Pd", "32f", 0.3823, 0.3823, 0.3823], ["Pd", "48h", 0, 0.1722, 0.1722], ["Sn", "8c", 0.25, 0.25, 0.25], ["P", "24e", 0.2613, 0, 0]], "relaxed_in": "r²SCAN", "before_relaxation": {"source": "a calculated one from the Alexandria database", "space_group": "Fm-3m", "cell": {"a": 12.151}, "sites": [["Pd", "4a", 0, 0, 0], ["Pd", "32f", 0.3823, 0.3823, 0.3823], ["Pd", "48h", 0, 0.1718, 0.1718], ["Sn", "8c", 0.25, 0.25, 0.25], ["P", "24e", 0.2621, 0, 0]]}}, "values": {"formation_energy_eV_per_atom": -0.512, "energy_above_hull_meV_per_atom": 18, "cohesive_energy_eV_per_atom": 4.41, "band_gap_eV": 0.0, "states_at_fermi_level_per_eV_per_atom": 0.21, "unenhanced_sommerfeld_coefficient_mJ_per_K2_per_mol_of_atoms": 0.48, "density_g_per_cm3": 10.07, "volume_Å3_per_atom": 15.11, "magnetic_order": "none", "formation_energy_with_spin_orbit_eV_per_atom": -0.507, "band_gap_with_spin_orbit_eV": 0.0, "states_at_fermi_level_with_spin_orbit_per_eV_per_atom": 0.21, "dimensions_of_bonding": 3, "is_polar": false, "nearest_neighbours_Å": {"Pd–P": 2.34, "Pd–Pd": 2.65, "Pd–Sn": 2.76}, "neighbours": {"Pd1": "12 Pd at 2.94 Å and 6 P at 3.15 Å [PdP₆ octahedron]", "Pd2": "3 P at 2.48 Å, 1 Sn at 2.76 Å and 9 Pd (3 at 2.84 and 6 at 2.98 Å)", "Pd3": "2 P at 2.34 Å (145° apart), 10 Pd (1 at 2.65, 5 at 2.94 and 4 at 2.98 Å) and 2 Sn at 3.29 Å", "Sn": "16 Pd (4 at 2.76 and 12 at 3.29 Å)", "P": "9 Pd (4 at 2.34, 4 at 2.48 and 1 at 3.15 Å)"}, "lowest_mixture_of_other_formulas": [{"formula": "Pd3P", "space_group": "Pnma", "share_of_atoms": 0.497, "formation_energy_eV_per_atom": -0.509, "structure_is_from": "the Materials Project"}, {"formula": "Pd5SnP", "space_group": "P4/mmm", "share_of_atoms": 0.483, "formation_energy_eV_per_atom": -0.552, "structure_is_from": "the Materials Project"}, {"formula": "PdP2", "space_group": "C2/c", "share_of_atoms": 0.021, "formation_energy_eV_per_atom": -0.497, "structure_is_from": "the Materials Project"}], "energy_above_that_mixture_meV_per_atom": 18}, "notes_on_the_results": {"notes": ["Through its 6 P, Pd1 shares edges with 12 Pd, and corners with 24 Pd (Pd–P–Pd 126°). Through its 3 P, Pd2 shares edges with 3 Pd, and corners with 18 Pd (Pd–P–Pd 76 to 141°). Through its 2 P, Pd3 shares an edge with 1 Pd, and corners with 14 Pd (Pd–P–Pd 76 to 141°). That count leaves out Sn.", "The formation energy is relative to fcc Pd (ferromagnetic in r²SCAN, unlike the real metal; the moments lower that metal by about 10 meV per Pd atom), grey Sn and black P (measured enthalpies usually start from red P or else from white P, which lies higher).", "No lower state came from starting with parallel spins.", "It has no gap, as the valence and conduction bands overlap, by at least 0.43 eV.", "With spin–orbit coupling it has no gap, as the valence and conduction bands overlap by at least 0.39 eV. Without it there is none, as they overlap by at least 0.43 eV. The two overlaps come from different k-points, so a change in them needn't all be the coupling's."]}, "run_times": {"relaxation_and_ground_state": ["The learned potential PET-MAD, first guess at the structure, which DFT may not use (29 atoms): 12 s on 4 vCPUs (Intel Xeon).", "r²SCAN single point, 4 runs (29 atoms): from 10 s (4×4×4 k-mesh, light settings) to 18 s (4×4×4 k-mesh, spin-polarised, light settings) on 4 vCPUs (AMD EPYC), summing to 61 s.", "r²SCAN single point (29 atoms, 6×6×6 k-mesh): 11 s on 16 vCPUs (AMD EPYC).", "r²SCAN relaxation (29 atoms, 5×5×5 k-mesh, 5 steps): 8 s on 16 vCPUs (AMD EPYC).", "r²SCAN single point with band energies, 4 runs (29 atoms, 5×5×5 k-mesh): from 8 s (bands at 10 k-points) to 21 s (bands at 73 k-points) on 16 vCPUs, summing to 57 s.", "r²SCAN single point with density of states (29 atoms, 4×4×4 k-mesh, 8×8×8 k-mesh for the density of states): 21 s on 16 vCPUs (Intel Xeon).", "r²SCAN+SOC single point with density of states (29 atoms, 4×4×4 k-mesh, 8×8×8 k-mesh for the density of states): 34 s on 16 vCPUs (AMD EPYC).", "r²SCAN+SOC single point with band energies (29 atoms, 4×4×4 k-mesh, bands at 8 k-points): 25 s on 16 vCPUs (AMD EPYC).", "Together these used 46 vCPU-minutes."]}}